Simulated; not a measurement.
{"material": "amorphous SiO₂/largely crystalline HfO₂ with an oxide layer of Tl, at 3.6×10¹⁴ cations/cm²", "family": "thinner and thicker dipole layers between amorphous silica and largely crystalline hafnia", "design": {"dopant": "Tl", "codopant": null, "share": 50, "cations": 4}, "added_cations_1e14_per_cm2": {"Tl": 3.63}, "method": "Learned potentials made this structure. NEP89 quenched the two films, and PET-MAD relaxed them, and then, with every mass set to 25 u, melted the middle of the stack at 5000 K, held it at 3200 K for 4.5 ps, cooled it to 1400 K in 9 ps and then to 100 K, and relaxed it. r²SCAN at 500 eV (PAW, Γ point, dipole correction) then relaxed it for up to 12 steps, towards 0.12 eV/Å. Atoms tagged 0 stayed where the potentials put them, and those tagged 2 moved as one body. The undoped stacks' and crystalline oxides' values were calculated beforehand in the DFT code, with the same PAW files. A threshold shift is the vacuum step of a blank, which is the same stack with a layer of HfO₂, less this stack's. The blank's layer has as many cations as this one. What HSE06 adds to the blank is taken from a blank with eight. No cell was tested for whether bonds still join the silica to the hafnia.", "check_against_measurements": "At this dose the method failed its check. With La, Al and Y, mean shifts from the blank were 0.165 V off, where predicting no shift gives 0.166, though the three came out in the measured order. From the stack with no layer, which wasn't the check's zero, they were 0.05 V off. The measured values were interpolated or scaled from other doses, and the other elements and quantities are unchecked at this one. No measured shift was compared for Tl.", "limits": "There is no silicon channel, gate metal or fixed charge, and the layer was put at the interface by hand. The potentials have no explicit long-range electrostatics. PET-MAD's energies favour large dipoles more than r²SCAN's do, so it probably exaggerates differences between layers. The slab's free faces can set its gap. The melt's height is fixed by an assumed volume for each oxide, which the added thickness mostly repeats.", "note": "This is one small glass. Its step scatters from glass to glass by 0.6 to 1.2 V, depending on the layer, so only the mean of many is a prediction. A state's shares are as the DFT code divides it among the atoms, and another division would give other shares.", "zero_of_the_shifts": "The blank only adds HfO₂ to HfO₂, which should shift nothing, yet its vacuum step lies 0.21 ± 0.05 V from that of the stack with no layer, for an unknown cause. So the zero of these shifts is unsure by about that much, and those from the blank were mostly more negative than the measured ones.", "threshold_shift_of_all_cells_V": {"mean": -0.675, "standard_error": 0.078, "cells": 127, "mean_from_the_stack_with_no_layer": -0.463}, "r2SCAN": {"vacuum_step_hafnia_less_silica_eV": -0.851, "slab_gap_eV": 3.67, "highest_filled_state_shares": {"O": 0.95, "Si": 0.0, "Hf": 0.05, "Tl": 0.0}, "lowest_empty_state_shares": {"O": 0.39, "Si": 0.01, "Hf": 0.14, "Tl": 0.46}, "threshold_shift_V": -0.821, "largest_force_left_eV_per_angstrom": 0.082, "dopants": {"Tl": {"effective_coordination_number": 4.83, "oxygen_bond_angstrom": 2.692, "share_of_its_oxygens_on_Si": 0.53, "share_of_its_oxygens_on_Hf": 0.53}}, "Si_O_Si_bridges": 46, "oxygens_on_one_Si": 4, "O_O_bonds": 0}, "structure_from_the_learned_potentials": {"cell_angstrom": [10.5, 10.5, 28.0], "elements": "O Si O O O O O O O O O O O Si Si Si O O Si Si O O O O Si Si O Si Si O Si O Si O O O O Si O Si Si O O O Si O O O O O Si O O O O O O O Si O Si O Si O O Si Si Si Si O O O Hf O O Hf Hf O O O O O O O O O O O O Hf O O O Hf O Hf O O O O O O Hf O Hf O O Hf Hf Hf O O Hf O O O Hf Hf O O O O Hf O Hf Hf O Hf O Hf O Hf O O Hf Hf O O O Hf O O O Hf Tl O Tl Tl Tl O", "tags": "011001110001000011001101111100011001001110000010100101100001111000110011111211222221112122211112112122211122112122221122112121221122211222111212111111", "positions_angstrom": [[9.02, 7.674, 6.235], [7.776, 8.056, 13.451], [3.032, 7.442, 11.115], [6.569, 7.898, 8.845], [5.704, 0.952, 7.886], [3.242, 8.974, 13.359], [7.071, 6.786, 12.673], [2.53, 1.645, 10.033], [7.184, 9.766, 6.297], [5.627, 4.313, 5.669], [6.888, 3.154, 7.553], [9.571, 3.149, 12.676], [9.786, 10.264, 6.194], [10.114, 6.482, 6.573], [3.222, 9.884, 6.515], [6.782, 3.162, 5.925], [9.363, 7.966, 12.924], [2.024, 6.746, 13.646], [4.653, 4.762, 6.934], [9.652, 3.538, 6.209], [5.612, 6.129, 10.526], [0.536, 7.541, 10.617], [3.261, 10.345, 8.067], [5.812, 2.795, 9.929], [5.826, 5.931, 12.106], [1.973, 7.868, 9.955], [1.95, 9.5, 9.958], [9.769, 7.187, 11.518], [9.175, 4.836, 8.831], [6.327, 1.685, 5.435], [5.993, 0.391, 6.363], [7.097, 9.969, 10.448], [3.701, 0.049, 13.215], [0.166, 2.249, 6.068], [3.303, 5.57, 6.51], [10.068, 5.658, 12.04], [5.41, 5.811, 7.9], [2.508, 6.942, 6.927], [4.875, 10.374, 12.071], [5.635, 2.887, 11.529], [7.773, 8.746, 9.557], [2.224, 7.022, 8.52], [3.272, 8.268, 6.435], [9.987, 6.098, 8.165], [8.67, 9.215, 6.725], [1.891, 0.118, 5.894], [8.54, 7.69, 10.54], [4.352, 3.371, 7.771], [6.607, 1.647, 12.083], [10.084, 5.055, 5.763], [0.534, 0.724, 6.597], [9.847, 4.134, 10.114], [1.067, 7.062, 6.216], [2.459, 0.956, 12.569], [6.112, 4.29, 12.26], [8.748, 9.251, 8.347], [8.274, 3.358, 5.354], [9.363, 3.619, 7.793], [5.638, 2.512, 8.36], [4.046, 2.834, 11.855], [6.481, 10.48, 11.877], [4.539, 6.491, 12.931], [10.35, 4.053, 11.645], [4.597, 10.316, 5.795], [0.81, 0.624, 8.227], [6.348, 6.304, 9.1], [2.543, 2.248, 11.551], [3.149, 7.406, 12.751], [2.168, 0.381, 9.116], [7.698, 5.417, 9.095], [7.216, 9.551, 12.998], [1.432, 3.446, 11.672], [0.376, 7.485, 17.525], [7.437, 8.776, 18.87], [5.582, 8.456, 17.097], [2.062, 0.724, 22.214], [2.145, 10.245, 18.46], [0.287, 6.034, 18.885], [3.811, 7.122, 22.646], [3.81, 9.93, 22.586], [7.309, 9.931, 22.594], [7.312, 1.873, 22.644], [3.811, 4.68, 22.592], [7.356, 0.813, 18.83], [7.244, 3.55, 18.925], [9.259, 6.343, 16.903], [9.051, 4.727, 20.638], [2.017, 6.326, 16.979], [9.06, 7.448, 20.83], [9.06, 0.726, 22.216], [5.56, 9.975, 20.633], [5.94, 0.697, 16.737], [1.71, 3.705, 16.838], [5.678, 10.0, 18.462], [0.354, 8.828, 19.026], [2.061, 5.974, 22.218], [9.268, 8.835, 17.024], [4.862, 5.857, 16.661], [9.05, 9.975, 20.632], [9.116, 1.09, 16.937], [7.309, 4.682, 22.6], [5.56, 4.726, 20.637], [5.562, 0.725, 22.218], [3.984, 0.732, 18.332], [5.361, 4.764, 18.362], [3.828, 8.833, 18.987], [3.811, 1.87, 22.644], [0.312, 3.311, 21.118], [0.343, 2.304, 17.375], [2.054, 4.833, 18.5], [2.059, 4.722, 20.636], [9.048, 3.55, 17.027], [3.813, 8.56, 21.115], [2.062, 2.196, 20.826], [5.561, 7.447, 20.833], [2.058, 9.971, 20.631], [3.773, 7.411, 17.426], [8.976, 4.962, 18.461], [0.309, 9.93, 22.584], [0.312, 7.122, 22.644], [4.052, 0.749, 14.635], [0.395, 0.823, 18.783], [0.312, 8.559, 21.114], [2.074, 8.802, 17.031], [7.311, 3.316, 21.121], [9.138, 10.212, 18.519], [7.312, 7.124, 22.646], [3.812, 3.311, 21.118], [0.306, 3.518, 18.998], [7.36, 2.183, 17.379], [0.313, 1.871, 22.643], [9.06, 5.977, 22.221], [5.563, 2.198, 20.832], [7.154, 6.0, 18.24], [7.548, 7.633, 17.028], [5.562, 5.976, 22.222], [9.061, 2.199, 20.83], [0.31, 4.681, 22.589], [3.781, 6.115, 18.916], [4.131, 1.621, 16.521], [3.728, 3.588, 18.936], [2.061, 7.445, 20.829], [2.034, 1.11, 16.817], [7.311, 8.565, 21.118], [3.596, 4.691, 14.918], [5.477, 3.178, 16.906], [0.862, 9.401, 14.623], [7.997, 2.775, 14.194], [0.255, 5.308, 14.702], [7.596, 7.84, 15.009]]}, "structure_after_r2SCAN": {"cell_angstrom": [10.5, 10.5, 28.0], "elements": "O Si O O O O O O O O O O O Si Si Si O O Si Si O O O O Si Si O Si Si O Si O Si O O O O Si O Si Si O O O Si O O O O O Si O O O O O O O Si O Si O Si O O Si Si Si Si O O O Hf O O Hf Hf O O O O O O O O O O O O Hf O O O Hf O Hf O O O O O O Hf O Hf O O Hf Hf Hf O O Hf O O O Hf Hf O O O O Hf O Hf Hf O Hf O Hf O Hf O O Hf Hf O O O Hf O O O Hf Tl O Tl Tl Tl O", "tags": "011001110001000011001101111100011001001110000010100101100001111000110011111211222221112122211112112122211122112122221122112121221122211222111212111111", "positions_angstrom": [[9.02, 7.674, 6.235], [7.817, 7.986, 13.356], [3.106, 7.462, 11.073], [6.569, 7.898, 8.845], [5.704, 0.952, 7.886], [3.346, 8.921, 13.338], [7.062, 6.792, 12.523], [2.543, 1.637, 10.028], [7.184, 9.766, 6.297], [5.627, 4.313, 5.669], [6.888, 3.154, 7.553], [9.55, 3.064, 12.528], [9.786, 10.264, 6.194], [10.114, 6.482, 6.573], [3.222, 9.884, 6.515], [6.782, 3.162, 5.925], [9.381, 7.988, 12.795], [1.949, 6.781, 13.515], [4.653, 4.762, 6.934], [9.652, 3.538, 6.209], [5.567, 6.072, 10.485], [0.597, 7.476, 10.605], [3.261, 10.345, 8.067], [5.842, 2.777, 9.92], [5.819, 5.89, 12.059], [2.009, 7.867, 9.949], [1.936, 9.5, 9.953], [9.808, 7.132, 11.464], [9.175, 4.836, 8.831], [6.327, 1.685, 5.435], [5.993, 0.391, 6.363], [7.168, 9.922, 10.467], [3.775, -0.001, 13.187], [0.166, 2.249, 6.068], [3.303, 5.57, 6.51], [10.073, 5.611, 12.029], [5.41, 5.811, 7.9], [2.508, 6.942, 6.927], [4.89, 10.333, 11.974], [5.675, 2.847, 11.516], [7.802, 8.71, 9.553], [2.224, 7.022, 8.52], [3.272, 8.268, 6.435], [9.987, 6.098, 8.165], [8.67, 9.215, 6.725], [1.891, 0.118, 5.894], [8.601, 7.613, 10.448], [4.352, 3.371, 7.771], [6.63, 1.596, 12.06], [10.084, 5.055, 5.763], [0.534, 0.724, 6.597], [9.913, 4.141, 10.066], [1.067, 7.062, 6.216], [2.516, 0.922, 12.567], [6.143, 4.258, 12.231], [8.748, 9.251, 8.347], [8.274, 3.358, 5.354], [9.363, 3.619, 7.793], [5.638, 2.512, 8.36], [4.082, 2.802, 11.822], [6.499, 10.425, 11.869], [4.528, 6.404, 12.912], [10.374, 4.025, 11.596], [4.597, 10.316, 5.795], [0.81, 0.624, 8.227], [6.348, 6.304, 9.1], [2.58, 2.212, 11.553], [3.178, 7.378, 12.712], [2.168, 0.381, 9.116], [7.698, 5.417, 9.095], [7.2, 9.494, 13.021], [1.465, 3.413, 11.674], [0.817, 6.687, 17.14], [7.857, 8.006, 18.531], [5.968, 7.813, 16.823], [2.52, -0.098, 21.862], [2.51, 9.385, 18.147], [0.758, 5.234, 18.483], [4.268, 6.301, 22.294], [4.268, 9.108, 22.235], [7.767, 9.11, 22.242], [7.77, 1.052, 22.293], [4.269, 3.859, 22.24], [7.78, 0.025, 18.495], [7.738, 2.766, 18.586], [9.656, 5.571, 16.513], [9.509, 3.905, 20.286], [2.508, 5.458, 16.605], [9.518, 6.627, 20.479], [9.518, -0.095, 21.865], [6.017, 9.153, 20.281], [6.164, 0.155, 16.567], [2.494, 2.7, 16.573], [6.033, 9.33, 18.141], [0.798, 8.005, 18.668], [2.519, 5.153, 21.867], [9.704, 8.04, 16.709], [5.561, 5.296, 16.369], [9.508, 9.154, 20.281], [9.521, 0.31, 16.618], [7.767, 3.861, 22.248], [6.018, 3.905, 20.286], [6.02, -0.096, 21.866], [4.272, -0.018, 18.19], [5.918, 4.074, 18.047], [4.222, 8.025, 18.657], [4.269, 1.049, 22.292], [0.77, 2.49, 20.767], [0.77, 1.457, 17.063], [2.552, 4.025, 18.153], [2.516, 3.901, 20.284], [9.555, 2.782, 16.662], [4.271, 7.739, 20.764], [2.52, 1.374, 20.475], [6.019, 6.626, 20.481], [2.516, 9.15, 20.279], [4.224, 6.676, 17.102], [9.463, 4.176, 18.101], [0.767, 9.109, 22.232], [0.77, 6.301, 22.292], [4.249, 0.707, 14.549], [0.764, 0.038, 18.498], [0.77, 7.738, 20.763], [2.495, 7.953, 16.69], [7.769, 2.495, 20.77], [9.535, 9.418, 18.19], [7.77, 6.303, 22.295], [4.27, 2.49, 20.766], [0.802, 2.736, 18.617], [7.751, 1.411, 17.053], [0.771, 1.05, 22.292], [9.518, 5.155, 21.87], [6.021, 1.377, 20.481], [7.669, 5.249, 18.038], [7.918, 6.891, 16.768], [6.02, 5.154, 21.87], [9.519, 1.378, 20.478], [0.768, 3.859, 22.238], [4.238, 5.283, 18.536], [4.291, 1.24, 16.609], [4.243, 2.718, 18.52], [2.519, 6.624, 20.477], [2.353, 0.202, 16.549], [7.768, 7.744, 20.767], [4.263, 4.074, 14.684], [5.98, 2.63, 16.579], [0.856, 9.064, 14.474], [8.233, 2.336, 14.107], [0.962, 4.674, 14.437], [7.789, 7.563, 14.868]]}, "run_times": ["melt and quench of 2 cells with the learned potential PET-MAD, 64 runs (150 atoms): 1,851 to 4,333 s each on 4 vCPUs (AMD EPYC, Intel Xeon).", "r²SCAN relaxation, 127 runs (150 atoms): 107 to 1,980 s each on 16 vCPUs (AMD EPYC, Intel Xeon).", "HSE06 single point, 4 runs (150 atoms): 478 to 861 s each on 16 vCPUs (AMD EPYC, Intel Xeon)."]}